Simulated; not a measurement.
{"formula": "CrSiTe3", "space_group": "R-3", "property": "band gap and magnetic moments under pressure", "method": {"name": "r²SCAN+rVV10, from cells of slightly less and more volume with the shape and atoms relaxed, at 0 K", "program": "dft", "known_error": "In our tests of r²SCAN on nine mostly stiff crystals without moments, the gap's dE/d ln V was on average 1.0 eV from the measured one and its dE/dP 7 meV per GPa, though a soft crystal's error per GPa can be many times that, and those tests say nothing of a magnet's slopes."}, "notes": ["Its molecules, chains or layers are only weakly bound to one another, so the modulus, and any slope per GPa, is rough.", "The slopes leave out spin–orbit coupling, which can change them.", "The remaining notes are on the crystal's structure and ground state.", "Without a U, the gap in r²SCAN+rVV10 of a compound with moments on an open d shell can be several times too narrow.", "With spin–orbit coupling a gap in r²SCAN+rVV10 is usually too narrow, so it needn't be nearer the real one than the gap without.", "r²SCAN+rVV10 can choose the wrong magnetic order, or give one to a crystal that really has none."], "caution": "Some of these results are doubtful; see the notes after them.", "values": {"gap_slope_with_pressure_meV_per_GPa": -6.2, "gap_slope_with_log_volume_eV": 0.15, "least_direct_gap_slope_with_log_volume_eV": -0.02, "log_moment_slope_with_log_volume": 0.25, "hydrostatic_bulk_modulus_GPa": 24.6}, "measured": ["Measured: bulk modulus 37 GPa."], "structure": {"cell": {"a": 6.81, "c": 20.846}, "sites": [["Cr", "6c", 0, 0, 0.166], ["Si", "6c", 0, 0, 0.4455], ["Te", "18f", 0.0023, 0.3612, 0.4174]], "relaxed_in": "r²SCAN+rVV10", "starting_structure": "a calculated one from the Materials Project"}, "ground_state": {"method": "r²SCAN+rVV10", "program": "dft", "energy_above_hull_meV_per_atom": 0, "band_gap_eV": 0.66, "band_gap_with_spin_orbit_eV": 0.42, "magnetic_order": "ferromagnetic"}, "notes_on_the_results": {"notes": ["With 2% less and more volume (steps of 0.02 in ln V), and the shape and atoms relaxed, in the same magnetic order, the pressure changes by +0.54 and −0.44 GPa, which is a bulk modulus of 24.6 GPa. Each 1% of volume changes a by 0.12% and c by 0.77%.", "The r²SCAN+rVV10 gap changes by −1 meV when squeezed and by +5 meV when stretched, so dE/d ln V is 0.15 eV and dE/dP is −6.2 meV per GPa. The two sides differ, so that slope is rough.", "The least direct gap changes by +4 meV when squeezed and by +3 meV when stretched, so its dE/d ln V is −0.02 eV and its dE/dP is 0.8 meV per GPa. The two sides differ, so that slope is rough.", "The integral of the spin density's size, which is 0.82 μB per atom, changes by −0.52% when squeezed and by +0.48% when stretched, so d ln m/d ln V is 0.25. The net moment doesn't change.", "A slope of under 1 eV in the volume is within the method's error, so even its sign is unsure."]}, "run_times": {"this_property": ["r²SCAN+rVV10 relaxation in a fixed cell, 5 runs (10 atoms, 196 k-points, spin-polarised): from 16 s (1 step) to 29 s (3 steps) on 16 vCPUs (AMD EPYC), summing to 1.9 min.", "r²SCAN+rVV10 single point with band energies, 3 runs (10 atoms, 196 k-points, bands at 38 k-points, spin-polarised): 11 to 14 s each on 16 vCPUs (AMD EPYC), summing to 38 s.", "Together these used 41 vCPU-minutes."]}}